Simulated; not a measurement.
{"formula": "Cu6GaSn", "space_group": "Pmm2", "property": "Mössbauer parameters", "of": {"nucleus": "119Sn"}, "method": {"name": "r²SCAN", "program": "dft", "known_error": "In our tests its isomer shifts missed 27 measured ones by 0.12 mm/s on average, and its splittings were typically a quarter off, and too large for tin(II)."}, "notes": ["The parameters are for atoms at rest. Velocities are for the γ ray of 23.87 keV. The splitting has the sign of eQVzz, for the excited level's tabulated quadrupole moment Q of −132 mb (Stone, IAEA, INDC(NDS)-0833, 2021).", "The isomer shift is against CaSnO₃ or SnO₂, from the density at the nucleus by a straight line that is fitted to the measured shifts of 27 sites. How well it ranks similar crystals hasn't been tested.", "Spin–orbit coupling is left out, which can move the gradients at and beside Sn. In our tests it moved some heavy elements' by next to nothing, and Bi's in Bi₂Se₃ by over half.", "The remaining notes are on the crystal's structure and ground state.", "r²SCAN puts grey tin, the reference for Sn, about 0.1 eV per atom too far below white tin, the metal (against the real difference in Mehl et al., arXiv:2010.07168). So a metal's formation energy can be about 0.1 eV too high for each Sn atom, as our fit to measured intermetallics also finds, with a wide scatter. That changes its energy above the hull only where elemental Sn is a competing phase."], "values": {"sites": {"Sn": {"isomer_shift_mm_per_s": 1.54, "quadrupole_splitting_mm_per_s": -0.13, "Vzz_1e21_V_per_m2": 1.55, "asymmetry": 0.36, "Vzz_axis": "along c"}}}, "structure": {"cell": {"a": 4.242, "b": 5.394, "c": 4.577}, "sites": [["Cu", "1a", 0, 0, 0], ["Cu", "1d", 0.5, 0.5, 0.3617], ["Cu", "2g", 0, 0.2641, 0.5349], ["Cu", "2h", 0.5, 0.2641, 0.8619], ["Ga", "1b", 0, 0.5, 1.0286], ["Sn", "1c", 0.5, 0, 0.3663]], "relaxed_in": "r²SCAN", "starting_structure": "a guess, made by putting other elements into a known structure and scaling its cell"}, "ground_state": {"method": "r²SCAN", "program": "dft", "energy_above_hull_meV_per_atom": 32, "magnetic_order": "none"}, "notes_on_the_results": {"notes": ["At Sn, a coarser mesh of k-points changes the quadrupole splitting by 0.01 mm/s.", "By Löwdin's projections, Sn's valence shell holds 1.51 s and 3.42 p electrons, of which the p orbital along the axis of Vzz holds 1.14 electrons, and the two across it 1.14 each on average. These counts move charge from anions to cations, so they compare only between sites with like neighbours, and to about 0.03 electron. In our tests an imbalance of under 0.2 electron followed the gradient poorly. In a few test crystals an s electron was worth about +3.6 mm/s of shift, and a p electron −0.4."]}, "run_times": {"this_property": ["r²SCAN single point with electric field gradients, 2 runs (8 atoms): 32 s (3,640 k-points) and 48 s (1,760 k-points) on 16 vCPUs.", "r²SCAN single point (8 atoms, 864 k-points): 2.1 min on 4 vCPUs (Intel Xeon).", "Together these used 30 vCPU-minutes."]}}